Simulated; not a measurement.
{"formula": "K2Cu3PdF12", "space_group": "C2", "property": "band gap", "method": {"name": "HSE06, without phonons or spin–orbit coupling", "program": "dft", "known_error": "In our tests on 44 magnetic insulators of 3d metals, HSE06 missed the measured gap, mostly an edge of absorption, by 0.7 eV on average, and was usually too wide."}, "notes": ["Whether the gap is direct is judged in the zone of the magnetic cell, which is twice as large as the crystal's primitive cell and folds its bands.", "Excitations within a partly filled d shell can absorb light far below this gap.", "The remaining notes are on the crystal's structure and ground state.", "r²SCAN can choose the wrong magnetic order, or give one to a crystal that really has none."], "caution": "The crystal's structure or ground state is in some doubt; see the notes after the results.", "structure": {"cell": {"a": 12.019, "b": 7.006, "c": 7.675, "beta": 121.49}, "sites": [["K", "4c", 0.096, 0, 0.3123], ["Cu", "2a", 0, 0.5526, 0], ["Cu", "4c", 0.2474, 0.3107, 0.0003], ["Pd", "2b", 0, 0.5725, 0.5], ["F", "4c", 0.0871, 0.5779, 0.3484], ["F", "4c", 0.1147, 0.7753, 0.6685], ["F", "4c", 0.1186, 0.3756, 0.6751], ["F", "4c", 0.1211, 0.753, 0.0587], ["F", "4c", 0.1248, 0.3566, 0.0795], ["F", "4c", 0.179, 0.0598, 0.9389]], "relaxed_in": "r²SCAN", "starting_structure": "a calculated one from the Alexandria database"}, "values": {"band_gap_eV": 3.17, "gap_type": "direct", "least_direct_gap_eV": 3.17, "sizes_of_the_largest_moments_within_atomic_spheres_μB": {"Cu": 0.82}}, "ground_state": {"method": "r²SCAN", "program": "dft", "energy_above_hull_meV_per_atom": 30, "band_gap_eV": 1.28, "magnetic_order": "antiferromagnetic", "kind_of_order_is_decided_in_this_method": false}, "notes_on_the_results": {"notes": ["The remaining notes are on the crystal's structure and ground state.", "The crystal's relaxation began in space group R-3m with 18 atoms in the primitive cell, and didn't keep that symmetry.", "The magnetic order is undecided, since the lowest states are too close to rank with confidence."]}, "run_times": {"this_property": ["HSE06 single point with band energies (36 atoms, 18 k-points, bands at 7 k-points, spin-polarised): 1.9 min on 32 vCPUs (Intel Xeon)."]}}